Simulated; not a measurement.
{"formula": "C16H14N2NiO5", "space_group": "P-1", "property": "electric field gradients and quadrupole couplings", "method": {"name": "r²SCAN+rVV10", "program": "our DFT code", "known_error": "In our tests on 74 crystals, none a known magnet or with a U, 83 quadrupole couplings lay typically 10% from the measured ones, but small ones can be far off, and in four salts with nearly degenerate d orbitals Fe's Mössbauer splittings were mostly 1.6 to 3 times too large."}, "notes": ["The gradients are for atoms at rest. Vzz is the tensor's principal value of largest size. A coupling is the size of eQVzz/h, for the isotope's tabulated quadrupole moment Q (Stone, IAEA, INDC(NDS)-0833, 2021). A site's number counts its element's sites in the structure's order.", "The gradient at Ni is less sure than the known error says. In our repeats of gradients over 0.3 × 10²¹ V/m² that passed our other checks, our DFT code's and VASP's sizes differed by over a quarter at 17 of 48 sites of Ni and 12 of 44 of Ir, against 4% of all others.", "The gradients are those of the magnetic state, whose order, uneven filling of the orbitals or slight distortion can give a site a gradient or an asymmetry that the structure's symmetry forbids. Where it makes a site's atoms differ, the largest is given. An NQR line leaves out the hyperfine field of that order, which would split it.", "Our tests had no ²H, and no ¹⁴N in a molecule. Where water or a CH₃, NH₃ or NH₄ group turns, a measured coupling is an average, and can be far smaller.", "The remaining notes are on the crystal's structure and ground state.", "Without a U, the gap in r²SCAN+rVV10 of a compound with moments on an open d shell can be several times too narrow.", "r²SCAN+rVV10 can choose the wrong magnetic order, or give one to a crystal that really has none."], "caution": "Some of these results are doubtful; see the notes after them.", "values": {"sites": {"N1": {"Vzz_1e21_V_per_m2": -6.98, "asymmetry": 0.11, "Vzz_axis": "at 56° to its shortest bond (to C)", "isotope": "14N", "quadrupole_coupling_size_MHz": 3.45, "highest_NQR_line_MHz": 2.68}, "N2": {"Vzz_1e21_V_per_m2": -6.84, "asymmetry": 0.08, "Vzz_axis": "at 57° to its shortest bond (to C)", "isotope": "14N", "quadrupole_coupling_size_MHz": 3.38, "highest_NQR_line_MHz": 2.6}, "H1": {"Vzz_1e21_V_per_m2": 2.84, "asymmetry": 0.06, "isotope": "2H", "quadrupole_coupling_size_MHz": 0.196, "highest_NQR_line_MHz": 0.15}, "H2": {"Vzz_1e21_V_per_m2": 2.67, "asymmetry": 0.01, "isotope": "2H", "quadrupole_coupling_size_MHz": 0.184, "highest_NQR_line_MHz": 0.139}, "H3": {"Vzz_1e21_V_per_m2": 3.08, "asymmetry": 0.08, "isotope": "2H", "quadrupole_coupling_size_MHz": 0.213, "highest_NQR_line_MHz": 0.164}, "H4": {"Vzz_1e21_V_per_m2": 2.88, "asymmetry": 0.05, "isotope": "2H", "quadrupole_coupling_size_MHz": 0.199, "highest_NQR_line_MHz": 0.152}, "H5": {"Vzz_1e21_V_per_m2": 2.72, "asymmetry": 0.04, "isotope": "2H", "quadrupole_coupling_size_MHz": 0.188, "highest_NQR_line_MHz": 0.143}, "H6": {"Vzz_1e21_V_per_m2": 2.77, "asymmetry": 0.07, "isotope": "2H", "quadrupole_coupling_size_MHz": 0.191, "highest_NQR_line_MHz": 0.147}, "H7": {"Vzz_1e21_V_per_m2": 2.76, "asymmetry": 0.05, "isotope": "2H", "quadrupole_coupling_size_MHz": 0.191, "highest_NQR_line_MHz": 0.145}, "H8": {"Vzz_1e21_V_per_m2": 2.82, "asymmetry": 0.06, "isotope": "2H", "quadrupole_coupling_size_MHz": 0.195, "highest_NQR_line_MHz": 0.149}, "H9": {"Vzz_1e21_V_per_m2": 2.83, "asymmetry": 0.05, "isotope": "2H", "quadrupole_coupling_size_MHz": 0.196, "highest_NQR_line_MHz": 0.149}, "H10": {"Vzz_1e21_V_per_m2": 2.68, "asymmetry": 0.04, "isotope": "2H", "quadrupole_coupling_size_MHz": 0.185, "highest_NQR_line_MHz": 0.141}, "H11": {"Vzz_1e21_V_per_m2": 2.82, "asymmetry": 0.07, "isotope": "2H", "quadrupole_coupling_size_MHz": 0.195, "highest_NQR_line_MHz": 0.149}, "H12": {"Vzz_1e21_V_per_m2": 2.6, "asymmetry": 0.11, "isotope": "2H", "quadrupole_coupling_size_MHz": 0.179, "highest_NQR_line_MHz": 0.139}, "H13": {"Vzz_1e21_V_per_m2": 2.82, "asymmetry": 0.04, "isotope": "2H", "quadrupole_coupling_size_MHz": 0.195, "highest_NQR_line_MHz": 0.148}, "H14": {"Vzz_1e21_V_per_m2": 2.83, "asymmetry": 0.07, "isotope": "2H", "quadrupole_coupling_size_MHz": 0.195, "highest_NQR_line_MHz": 0.15}, "Ni": {"Vzz_1e21_V_per_m2": 3.89, "asymmetry": 0.71, "isotope": "61Ni", "quadrupole_coupling_size_MHz": 15.2, "highest_NQR_line_MHz": 8.24}, "C1": {"Vzz_1e21_V_per_m2": 3.99, "asymmetry": 0.46}, "C2": {"Vzz_1e21_V_per_m2": 2.8, "asymmetry": 0.08}, "C3": {"Vzz_1e21_V_per_m2": 3.03, "asymmetry": 0.36}, "C4": {"Vzz_1e21_V_per_m2": -2.16, "asymmetry": 0.99}, "C5": {"Vzz_1e21_V_per_m2": -0.74, "asymmetry": 0.91}, "C6": {"Vzz_1e21_V_per_m2": 3.52, "asymmetry": 0.68}, "C7": {"Vzz_1e21_V_per_m2": 3.56, "asymmetry": 0.21}, "C8": {"Vzz_1e21_V_per_m2": 2.89, "asymmetry": 0.37}, "C9": {"Vzz_1e21_V_per_m2": -2.19, "asymmetry": 0.96}, "C10": {"Vzz_1e21_V_per_m2": 3.11, "asymmetry": 0.12}, "C11": {"Vzz_1e21_V_per_m2": 0.76, "asymmetry": 0.61}, "C12": {"Vzz_1e21_V_per_m2": 2.93, "asymmetry": 0.16}, "C13": {"Vzz_1e21_V_per_m2": 2.84, "asymmetry": 0.13}, "C14": {"Vzz_1e21_V_per_m2": 3.16, "asymmetry": 0.68}, "C15": {"Vzz_1e21_V_per_m2": 4.08, "asymmetry": 0.16}, "C16": {"Vzz_1e21_V_per_m2": 3.87, "asymmetry": 0.38}, "O1": {"Vzz_1e21_V_per_m2": 9.25, "asymmetry": 0.91, "isotope": "17O", "quadrupole_coupling_size_MHz": 5.73, "highest_NQR_line_MHz": 1.54}, "O2": {"Vzz_1e21_V_per_m2": -9.73, "asymmetry": 0.76, "isotope": "17O", "quadrupole_coupling_size_MHz": 6.02, "highest_NQR_line_MHz": 1.66}, "O3": {"Vzz_1e21_V_per_m2": -9.89, "asymmetry": 0.92, "isotope": "17O", "quadrupole_coupling_size_MHz": 6.12, "highest_NQR_line_MHz": 1.64}, "O4": {"Vzz_1e21_V_per_m2": 10.2, "asymmetry": 1.0, "isotope": "17O", "quadrupole_coupling_size_MHz": 6.34, "highest_NQR_line_MHz": 1.68}, "O5": {"Vzz_1e21_V_per_m2": -12.8, "asymmetry": 0.41, "isotope": "17O", "quadrupole_coupling_size_MHz": 7.91, "highest_NQR_line_MHz": 2.3}}}, "structure": {"cell": {"a": 7.387, "b": 10.018, "c": 10.213, "alpha": 96.27, "beta": 106.23, "gamma": 101.58}, "sites": [["N", "2i", 0.0148, 0.305, 0.1304], ["N", "2i", 0.3896, 0.3887, 0.2774], ["H", "2i", 0.0287, 0.2441, 0.7976], ["H", "2i", 0.0885, 0.097, 0.5872], ["H", "2i", 0.1787, 0.0989, 0.955], ["H", "2i", 0.1746, 0.4088, 0.5325], ["H", "2i", 0.2039, 0.8725, 0.5433], ["H", "2i", 0.224, 0.8496, 0.9834], ["H", "2i", 0.2605, 0.1296, 0.754], ["H", "2i", 0.3154, 0.8328, 0.3409], ["H", "2i", 0.3172, 0.4387, 0.9351], ["H", "2i", 0.3602, 0.0267, 0.5401], ["H", "2i", 0.3462, 0.6552, 0.6441], ["H", "2i", 0.3903, 0.1127, 0.0591], ["H", "2i", 0.3632, 0.2312, 0.5474], ["H", "2i", 0.4473, 0.6944, 0.0279], ["Ni", "2i", 0.2159, 0.1944, 0.206], ["C", "2i", 0.0246, 0.9536, 0.7143], ["C", "2i", 0.0287, 0.4609, 0.8363], ["C", "2i", 0.0591, 0.6813, 0.2224], ["C", "2i", 0.0857, 0.4417, 0.1836], ["C", "2i", 0.17, 0.0481, 0.6671], ["C", "2i", 0.1709, 0.7396, 0.9433], ["C", "2i", 0.2255, 0.5113, 0.916], ["C", "2i", 0.2505, 0.724, 0.2984], ["C", "2i", 0.287, 0.4867, 0.2618], ["C", "2i", 0.2963, 0.6504, 0.9686], ["C", "2i", 0.2948, 0.9706, 0.6082], ["C", "2i", 0.3275, 0.4357, 0.5915], ["C", "2i", 0.3698, 0.6276, 0.3203], ["C", "2i", 0.4224, 0.5731, 0.6533], ["C", "2i", 0.4319, 0.3358, 0.602], ["C", "2i", 0.4524, 0.9349, 0.7203], ["O", "2i", 0.0067, 0.0089, 0.1721], ["O", "2i", 0.0705, 0.1619, 0.3594], ["O", "2i", 0.2874, 0.1643, 0.0279], ["O", "2i", 0.4214, 0.1122, 0.3209], ["O", "2i", 0.4464, 0.9508, 0.8421]], "relaxed_in": "r²SCAN+rVV10", "starting_structure": "a measured one from the Crystallography Open Database"}, "ground_state": {"method": "r²SCAN+rVV10", "program": "our DFT code", "energy_above_hull_meV_per_atom": 148, "magnetic_order": "antiferromagnetic", "kind_of_order_is_decided_in_this_method": false}, "notes_on_the_results": {"notes": ["By Löwdin's projections, N1's p orbital along the axis of Vzz holds 1.56 electrons, and the two across it 1.19 each on average; N2's p orbital along the axis of Vzz holds 1.55 electrons, and the two across it 1.20 each on average. These counts move charge from anions to cations, so they compare only between sites with like neighbours, and to about 0.03 electron. In our tests such counts followed large changes of a gradient, but not always those of about 10%.", "Where the asymmetry is near 1, Vzz's sign and axis say little.", "The remaining notes are on the crystal's structure and ground state.", "Its volume ends 6% smaller than in the measured structure from which it began. The calculation leaves out thermal and zero-point expansion.", "The magnetic order is undecided, since the lowest states are too close to rank with confidence."]}, "run_times": {"this_property": ["Our DFT code, r²SCAN+rVV10 single point with electric field gradients (76 atoms, 60 k-points, spin-polarised): 3.6 min on 16 vCPUs (AMD EPYC).", "Our DFT code, r²SCAN+rVV10 single point (76 atoms, 60 k-points, spin-polarised): 4.6 min on 16 vCPUs (AMD EPYC).", "Together these used 2.2 vCPU-hours."]}}